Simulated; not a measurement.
{"formula": "BaAgAuGeS4", "space_group": "C2", "property": "large polarons", "method": {"name": "r²SCAN+rVV10, by Fröhlich's model and Feynman's solution of it, from the band masses, the Born charges and the vibrations at Γ, with the response to a field in r²SCAN", "program": "dft", "known_error": "In our tests on six simple semiconductors and halides, the electrons' coupling lay within 20% of the value that follows from measurements in five (listed by Devreese, arXiv:cond-mat/0004497) and was half of it in CuCl (whose measured phonon we took from memory), and holes, edges of d or f bands and compounds of Pb, Bi or Po weren't tested."}, "notes": ["Spin–orbit coupling is left out. Where an edge is made of the levels of Au, other than s levels, it can change that carrier's mass severalfold, and the other values change with the mass.", "Masses are in electron masses, at the polar phonons' energy from each band edge, and α is the Fröhlich coupling. The model leaves out short-range forces, which can trap a carrier whatever its α.", "Here k is in the reciprocal vectors of the cell that is given.", "The remaining notes are on the crystal's structure and ground state.", "r²SCAN+rVV10 puts Cu's and Ag's filled d levels too high, so such a compound's gap is typically 0.6 to 1.1 eV too narrow, and can close."], "caution": "Some of these results are doubtful; see the notes after them.", "structure": {"cell": {"a": 9.522, "b": 8.074, "c": 6.59, "beta": 130.75}, "sites": [["Ag", "2a", 0, 0, 0], ["Ba", "2b", 0, 0.3073, 0.5], ["Au", "2a", 0, 0.6407, 0], ["Ge", "2b", 0, 0.8124, 0.5], ["S", "4c", 0.1765, 0.6514, 0.8682], ["S", "4c", 0.1816, 0.9718, 0.486]], "relaxed_in": "r²SCAN+rVV10", "starting_structure": "a calculated one from the Open Quantum Materials Database"}, "values": {"electron_frohlich_coupling": null, "electron_polaron_binding_meV": null, "electron_polaron_mass_m_e": null, "hole_frohlich_coupling": 1.34, "hole_polaron_binding_meV": 27, "hole_polaron_mass_m_e": 0.56, "mean_longitudinal_polar_phonon_meV": 20}, "ground_state": {"method": "r²SCAN+rVV10", "program": "dft", "energy_above_hull_meV_per_atom": 10, "magnetic_order": "none"}, "notes_on_the_results": {"notes": ["ε∞ is 6.23 and ε₀ is 11.5, and 1/ε∞ − 1/ε₀, as a mean over directions, is 0.0729. The longitudinal polar modes that screen most lie between 7 and 50 meV. One mean stands for them only roughly.", "Electrons, at the zone-boundary point k = (0, 1, 0): the conductivity mass is 0.50, and α uses ⟨√m⟩² = 0.51. Summed over the polar modes, α is 1.47, and with a mean phonon of 20 meV the length √(ħ/2mω) is 19.6 Å. The polaron is bound by 29.2 meV, and its mass is 0.65. None of these numbers for the electrons counts as a value, since in r²SCAN+rVV10 another valley at Γ, or a flat stretch of the band, lies within 0.05 eV of their edge, and the model leaves that out.", "Holes, at the zone-boundary point k = (0, 1, 0): the conductivity mass is 0.43, and α uses ⟨√m⟩² = 0.44. Summed over the polar modes, α is 1.34, and with a mean phonon of 20 meV the length √(ħ/2mω) is 20.8 Å. The polaron is bound by 27.0 meV, and its mass is 0.56.", "With so narrow a calculated gap, ε∞ and a light band's mass can be far off, and the polarons' values with them."]}, "run_times": {"this_property": ["r²SCAN+rVV10 finite-difference Γ-point phonons with their ground state (8 atoms, 5×5×5 k-mesh): 98 s on 16 vCPUs (AMD EPYC).", "r²SCAN DFPT permittivity and Born charges with their ground state (8 atoms, 5×5×5 k-mesh, further k-points of its own for the field's response): 31 s on 16 vCPUs (AMD EPYC).", "r²SCAN+rVV10 single point with band energies (8 atoms, 5×5×5 k-mesh, bands at 105 k-points): 13 s on 16 vCPUs (AMD EPYC).", "r²SCAN+rVV10 single point with band energies, 2 runs (8 atoms, 5×5×5 k-mesh, bands at 5 k-points): 14 to 18 s each on 4 vCPUs (AMD EPYC).", "Together these used 40 vCPU-minutes."]}}